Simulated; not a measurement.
{"formula": "La2MgNi3Sb4", "space_group": "P-4m2", "property": "optical response and colour of a metal", "method": {"name": "r²SCAN", "program": "dft", "known_error": "In our tests on 21 metals, its reflectance near 633 nm missed the measured one by 4 percentage points in the median, but by 19 to 28 in copper, TiN and AuAl₂, and in an earlier test by 38 in VN."}, "notes": ["The spectrum is that of independent particles, without local fields or spin–orbit coupling. The free electrons' damping isn't calculated, but taken as 0.1 eV. The transitions between bands are smeared by 0.1 eV, and their lifetimes, which would smooth peaks and dips, are left out.", "A reflectance is a flat surface's at normal incidence, and the colour is that of its mirror reflection in daylight. They and ε are means over polarisations. The film is free-standing and has that mean ε, and the sunlight is AM1.5G. The sphere is far smaller than the wavelength, and a value for a range is a mean over photon energy.", "r²SCAN misplaces the f levels of La, so the transitions from or to them are unreliable.", "The lowest plasmon is taken as the first energy at which ε₁ rises through zero with an ε₂ under 2, or under 5 if that zero is sharp. The strongest peak of energy loss can lie far higher. Over 8 eV ε₁ often grazes zero, so the plasmon can be many eV wide, and another zero could have counted. Its energy hasn't been tested against measurement."], "structure": {"cell": {"a": 4.528, "c": 10.542}, "sites": [["La", "2g", 0, 0.5, 0.2597], ["Mg", "1a", 0, 0, 0], ["Ni", "1b", 0.5, 0.5, 0], ["Ni", "2g", 0, 0.5, 0.6125], ["Sb", "1c", 0.5, 0.5, 0.5], ["Sb", "1d", 0, 0, 0.5], ["Sb", "2g", 0, 0.5, 0.8536]], "relaxed_in": "r²SCAN", "starting_structure": "a calculated one from the Alexandria database"}, "values": {"unscreened_plasma_energy_of_free_electrons_eV": 2.71, "least_unscreened_plasma_energy_over_polarisations_eV": 2.16, "polarisation_of_plasmon_and_onset": "across c", "lowest_plasmon_eV": 14.55, "interband_onset_eV": null, "reflectance_percent": {"450 nm": 43, "550 nm": 49, "633 nm": 50, "650 nm": 50}, "permittivity_at_633_nm": {"ε1": 4.0, "ε2": 19}, "interband_ε2": {"0.5 eV": 43, "0.75 eV": 26, "1 eV": 23, "1.25 eV": 21, "1.5 eV": 20, "2 eV": 19, "3 eV": 12, "5 eV": 11}, "colour_CIELAB": {"L*": 75, "a*": -1, "b*": 5, "C*": 6}, "sunlight_absorbed_by_an_opaque_piece_percent": 49, "daylight_through_a_10_nm_film_percent": 27, "width_of_hyperbolic_range_eV": 0.0, "absorption_of_a_small_sphere_in_water_um2_per_um3": {"400 to 700 nm": 15, "700 to 1350 nm": 5.8}, "mean_interband_ε2_from_800_to_2500_nm": 25}, "ground_state": {"method": "r²SCAN", "program": "dft", "energy_above_hull_meV_per_atom": 90, "magnetic_order": "none"}, "notes_on_the_results": {"notes": ["The free electrons' plasma energy is 2.71 eV (2.9 across c and 2.2 along c). The plasmon is given for light polarised across c, where the crystal conducts best. That polarisation's ε₁ first rises through zero at 1.05 eV, but with an ε₂ of 24 that is too damped to count as a plasmon. The lowest zero that is sharp, or has little loss, is the plasmon at 14.55 eV.", "For light polarised across c, the ε₂ of the transitions between bands is already over 1 at 0.3 eV, the lowest energy that is looked at, so no onset is given. A clear window, in which it stays under 1 just above the plasmon, is looked for only where the plasmon lies under 5 eV.", "The absorption of a small sphere of it in water has no strong, clear peak between 0.5 and 5 eV, but rises to 48 μm² per μm³ by 5 eV. The sphere's plasmon needs ε₁ near −3.5 and a small ε₂.", "From 3.84 eV to 4.53 eV, ε₁ is negative for one polarisation and positive for another, and that is the widest of several such stretches. But to count as hyperbolic it has to be larger in size than ε₂ in both, and no such range is 0.05 eV wide. Within that stretch it comes nearest at 4.28 eV, where ε is −1.5 + 11i across c and 2.9 + 9.6i along c."]}, "run_times": {"this_property": ["r²SCAN single point with independent-particle optics (10 atoms, 294 k-points, 147-point k-mesh for the optics, 175 bands, k·p interpolation between the k-points): 3.4 min on 4 vCPUs (Intel Xeon)."]}}